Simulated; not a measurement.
{"material": "amorphous TiO₂", "defect": "Ge in place of Ti", "method": "These results are calculated by density functional theory, in the hybrid HSE06 unless a key names another functional. The film is modelled by 6 periodic cells, with no surface, which were chosen from 8 for a low energy and a wide gap. First the learned potential PET-MAD-S 1.6 quenched them from the melt at about 50 K/ps, with springs to keep hot anions from pairing. r²SCAN then aged each by keeping whichever of over 100 local disturbances lowered it, and r²SCAN+rVV10 relaxed it to zero stress. Plain r²SCAN then relaxed its atoms once more. Each site is a random Ti atom of a cell. The film only relaxes about the defect, and isn't melted or annealed with it, so an impurity that was there during growth may be bonded otherwise. Our plane-wave PAW DFT code relaxed each charge at fixed volume and spin, first in r²SCAN (500 eV) from distorted starts and from the neighbouring charges' structures, and then in HSE06 (450 eV) from the best of those, at Γ. Spin–orbit coupling and zero-point motion are left out. Charged cells have Kumagai and Oba's correction, and vertical levels that of Gake et al., both in our own code, with the film's dielectric constants from perturbation theory in r²SCAN, at Γ in one to three of its cells.", "known_error": "In our tests, mostly on vacancies, H and main-group guests in oxides and nitrides, a site's thermodynamic level in HSE06 moved by 0.05 eV in VASP at the same structures (root mean square), by 0.2 in a cell four times as large, and by 0.2 with 60% more starts, which moved a mean of six sites by 0.1. Most hardly moved, and a few by 1 eV or more. Those starts moved HSE06's vertical levels by 0.4 eV, and formation energies in both HSE06 and r²SCAN by 0.2, apart from two sites in Si₃N₄. Where we compared them, HSE06's gaps of such cells lay from about 1.5 eV under measured ones (SiO₂ and AlN) to about 1 over (Nb₂O₅), so whether a level near an edge is in a real film's gap isn't settled.", "check_against_measurements": "In HSE06, eleven vertical levels in amorphous oxides were 0.9 eV from measured absorption, photoemission and detrapping energies (root mean square), which misses our bar of 0.6, though an absorption also has the attraction that these leave out. The error in a change was 1.2 eV, against 2.1 for predicting none. HSE06's thermodynamic levels in two silicate glasses failed against redox potentials in melts: under 80% of pairs were in order, and changes were worse than predicting none. A melt compensates each charge and these cells don't, and the errors follow the defect's charge, by about 1 eV for each unit.", "definitions": "A level is the Fermi level at which two relaxed charges are equal in energy, whatever barrier lies between them. A vertical level keeps the atoms of its first charge, and has no attraction between electron and hole. Each method's edges are its own highest filled and lowest empty levels of the same cell with nothing added. They can be tail states, and they and the film's own traps can lie on the miscoordinated atoms that a fast quench leaves. U is the level at which a charge gains an electron less that at which it loses one. It is given only at sites where every carrier is on or beside the defect, and the spin on the Ge changes in both steps with no bond between anions made or broken, so its mean needn't be the difference of the mean levels. A carrier counts as spread if under about half of it lies in a sphere of 15 atoms' volume. So small a cell can't hold a shallow, hydrogen-like state. A state with no unpaired electron is spin-restricted. Each method has its own state of each charge, which is the lowest that it found, except that one with a spread carrier has to be 0.7 eV lower to count, and one with a carrier trapped elsewhere 0.5 eV. Charges that weren't tried can be lower, as the film itself can trap further carriers. A bond is any contact within 0.45 Å of the covalent radii's sum that no third atom bridges at over 80°. Formation energies have the Fermi level at the method's own valence edge, and exchange atoms with Ge and ω-Ti. They leave out what the glass itself gained, where undoing the defect shows a gain. If the Ge held all the change, its formal valence would be the charge plus 4. An atom's spin or share is that in its Voronoi cell.", "charges_tried": ["+1", "0", "−1", "−2"], "site": "1 of 6", "place_angstrom": [5.06, 8.83, 0.93], "bonds_of_the_Ti_that_was_there_in_r2scan": "O at 1.77, O at 1.78, O at 1.97, O at 1.99, O at 2.04 Å", "the_host_cells_atoms_by_number_of_bonds_in_r2scan": {"O": {"2": 14, "3": 55, "4": 3}, "Ti": {"4": 1, "5": 11, "6": 22, "7": 2}}, "structure_before_relaxing_made_from_the_r2scan_host": {"lattice_angstrom": [[10.664, 0.099, 0.021], [0.099, 10.546, 0.112], [0.021, 0.118, 11.075]], "positions_angstrom": {"O1": [8.8, 3.4, 10.56], "O2": [9.72, 7.33, 10.16], "O3": [4.75, 6.49, 8.78], "O4": [3.1, 1.81, 10.62], "O5": [5.94, 9.86, 2.09], "O6": [5.13, 2.06, 8.07], "O7": [6.82, 10.5, 8.27], "O8": [3.29, 4.92, 2.75], "O9": [7.16, 10.32, 5.16], "O10": [10.29, 5.09, 1.02], "O11": [1.79, 2.48, 8.04], "O12": [2.86, 7.14, 7.31], "O13": [4.77, 0.85, 5.67], "O14": [10.26, 10.37, 5.11], "O15": [7.7, 7.9, 4.35], "O16": [4.46, 7.49, 2.28], "O17": [3.17, 9.18, 0.49], "O18": [6.52, 1.99, 11.0], "O19": [8.03, 10.03, 11.21], "O20": [10.56, 7.24, 7.83], "O21": [1.97, 7.42, 9.89], "O22": [2.68, 9.36, 2.98], "O23": [3.44, 0.05, 8.22], "O24": [3.84, 6.53, 4.94], "O25": [1.55, 10.35, 9.68], "O26": [4.18, 1.03, 3.21], "O27": [5.15, 9.0, 4.48], "O28": [8.65, 10.0, 3.05], "O29": [1.54, 6.83, 1.8], "O30": [9.84, 3.79, 7.91], "O31": [1.67, 1.27, 3.7], "O32": [7.6, 3.96, 4.65], "O33": [9.68, 2.14, 3.57], "O34": [9.09, 7.87, 1.73], "O35": [2.23, 4.7, 11.14], "O36": [9.08, 6.11, 3.54], "O37": [8.79, 5.57, 6.03], "O38": [9.51, 9.46, 8.94], "O39": [1.17, 9.17, 7.6], "O40": [0.3, 9.16, 2.86], "O41": [4.83, 3.27, 4.34], "O42": [8.1, 3.45, 1.87], "O43": [4.47, 4.78, 6.66], "O44": [0.3, 9.07, 0.34], "O45": [8.47, 1.62, 6.17], "O46": [6.2, 7.94, 11.08], "O47": [2.41, 3.32, 5.16], "O48": [3.74, 4.14, 9.2], "O49": [6.92, 1.63, 3.42], "O50": [5.19, 10.28, 10.47], "O51": [0.47, 2.68, 10.43], "O52": [5.61, 3.86, 1.54], "O53": [7.49, 5.64, 0.33], "O54": [6.21, 4.44, 9.73], "O55": [10.56, 7.53, 4.98], "O56": [2.18, 8.62, 5.2], "O57": [6.32, 6.72, 5.97], "O58": [9.71, 1.13, 1.04], "O59": [5.24, 8.75, 7.02], "O60": [1.5, 4.92, 8.7], "O61": [6.12, 5.5, 3.34], "O62": [4.41, 6.05, 11.19], "O63": [0.78, 4.79, 3.56], "O64": [0.85, 3.05, 1.94], "O65": [8.29, 8.88, 6.92], "O66": [8.31, 1.38, 9.09], "O67": [10.45, 3.67, 5.52], "O68": [1.2, 5.61, 6.14], "O69": [10.38, 1.09, 7.86], "O70": [7.39, 6.85, 8.74], "O71": [2.15, 0.57, 5.9], "O72": [7.06, 3.81, 7.34], "Ti73": [9.82, 2.92, 1.1], "Ti74": [3.1, 5.91, 9.79], "Ti75": [6.64, 3.42, 3.13], "Ti76": [5.33, 3.8, 8.12], "Ti77": [3.32, 10.65, 10.24], "Ti78": [4.73, 5.55, 1.94], "Ti79": [8.93, 7.76, 8.34], "Ti80": [7.44, 5.97, 4.61], "Ti81": [0.98, 4.05, 7.27], "Ti82": [3.41, 1.68, 4.71], "Ti83": [3.72, 8.1, 3.95], "Ti84": [9.38, 8.11, 3.58], "Ti85": [5.81, 10.7, 3.7], "Ti86": [1.64, 8.59, 1.57], "Ti87": [0.62, 2.85, 3.87], "Ti88": [0.65, 8.61, 9.5], "Ti89": [4.6, 6.89, 6.95], "Ti90": [1.29, 10.05, 4.34], "Ti91": [9.83, 2.5, 9.2], "Ti92": [6.24, 6.41, 10.04], "Ti93": [1.54, 0.41, 7.6], "Ti94": [1.39, 4.95, 1.73], "Ti95": [1.28, 7.54, 6.52], "Ti96": [9.12, 6.42, 0.58], "Ti97": [3.77, 4.58, 4.9], "Ti98": [5.05, 0.29, 7.38], "Ti99": [10.35, 5.62, 4.93], "Ti100": [9.4, 9.91, 1.3], "Ti101": [8.68, 0.77, 4.37], "Ti102": [2.23, 3.2, 9.84], "Ti103": [8.46, 3.6, 6.33], "Ti104": [6.75, 8.65, 5.86], "Ti105": [7.0, 3.58, 0.18], "Ti106": [6.84, 0.49, 10.09], "Ti107": [8.76, 10.77, 7.73], "Ge108": [5.06, 8.83, 0.93]}}, "gap_in_hse06_ev": 4.27, "gap_in_r2scan_ev": 3.01, "levels": [{"charges": "+1/0", "above_valence_edge_in_hse06_ev": 1.23, "below_conduction_edge_in_hse06_ev": 3.03, "above_valence_edge_in_r2scan_ev": 0.56, "notes_on_hse06": ["Here a carrier lies mainly on the film's atoms beyond the defect's first neighbours at charge +1, in a trap that the film has anyway or that the defect made."]}, {"charges": "0/−1", "above_valence_edge_in_hse06_ev": 3.53, "below_conduction_edge_in_hse06_ev": 0.74, "above_valence_edge_in_r2scan_ev": 2.94, "notes_on_hse06": ["Here a carrier lies mainly on the film's atoms beyond the defect's first neighbours at charge −1, in a trap that the film has anyway or that the defect made."]}, {"charges": "−1/−2", "above_valence_edge_in_hse06_ev": 3.76, "below_conduction_edge_in_hse06_ev": 0.5, "above_valence_edge_in_r2scan_ev": 3.08, "notes_on_hse06": ["Here a carrier lies mainly on the film's atoms beyond the defect's first neighbours at charge −1 and −2, in a trap that the film has anyway or that the defect made."]}], "states_in_hse06": [{"charge": "+1", "unpaired_electrons": 1, "carriers": "some trapped elsewhere in the film", "lowest_of_the_charges_tried_at_fermi_levels": "below 1.23 eV", "formation_energy_in_r2scan_ev": 4.12, "correction_included_in_hse06_ev": 0.01, "bonds_of_the_added_Ge": "O at 1.72, O at 1.73, O at 1.78, O at 1.79 Å", "atoms_with_most_spin": [{"atom": "O60", "spin": 0.62, "from_the_added_atom_angstrom": 6.1, "bonds": "Ti at 2.06, Ti at 2.07, Ti at 2.15 Å"}, {"atom": "O48", "spin": 0.4, "from_the_added_atom_angstrom": 5.6, "bonds": "Ti at 1.92, Ti at 1.99, Ti at 2.06 Å"}], "other_minima": [{"uncorrected_energy_over_this_in_hse06_ev": 0.08, "unpaired_electrons": 1}, {"uncorrected_energy_over_this_in_hse06_ev": 0.73, "unpaired_electrons": 1, "carriers": "on or beside the defect"}], "unpaired_electrons_tried_in_either_method": [1], "starts": {"HSE06": 4, "r²SCAN": 9}, "largest_force_ev_per_angstrom": 0.033, "relaxed_positions_of_atoms_that_moved_over_0.15_angstrom": {"O5": [5.77, 9.9, 1.93], "O6": [5.2, 2.13, 8.19], "O13": [4.69, 0.91, 5.97], "O17": [3.32, 9.15, 0.48], "O26": [4.19, 0.96, 3.43], "O46": [5.96, 8.09, 10.98], "O47": [2.46, 3.36, 5.52], "O50": [5.21, 10.49, 9.99], "O60": [1.8, 4.88, 8.63], "Ti81": [1.08, 3.86, 6.98], "Ti82": [3.46, 1.67, 4.91], "Ti87": [0.55, 2.77, 3.76], "Ti98": [5.07, 0.31, 7.62], "Ge108": [4.91, 8.64, 1.11]}}, {"charge": "0", "unpaired_electrons": 0, "lowest_of_the_charges_tried_at_fermi_levels": "above 1.23 eV and below 3.53 eV", "formation_energy_in_r2scan_ev": 4.68, "bonds_of_the_added_Ge": "O at 1.72, O at 1.73, O at 1.78, O at 1.79 Å", "other_minima": [{"uncorrected_energy_over_this_in_hse06_ev": 0.06, "unpaired_electrons": 0}], "unpaired_electrons_tried_in_either_method": [0], "starts": {"HSE06": 2, "r²SCAN": 8}, "largest_force_ev_per_angstrom": 0.037, "relaxed_positions_of_atoms_that_moved_over_0.15_angstrom": {"O5": [5.77, 9.9, 1.95], "O6": [5.19, 2.12, 8.22], "O13": [4.68, 0.93, 5.98], "O17": [3.32, 9.14, 0.5], "O26": [4.18, 0.98, 3.44], "O41": [4.73, 3.27, 4.45], "O46": [5.97, 8.08, 11.01], "O47": [2.42, 3.35, 5.49], "O50": [5.21, 10.49, 10.05], "Ti82": [3.43, 1.69, 4.91], "Ti97": [3.75, 4.58, 5.05], "Ti98": [5.07, 0.33, 7.62], "Ge108": [4.92, 8.64, 1.13]}}, {"charge": "−1", "unpaired_electrons": 1, "carriers": "some trapped elsewhere in the film", "lowest_of_the_charges_tried_at_fermi_levels": "above 3.53 eV and below 3.76 eV", "formation_energy_in_r2scan_ev": 7.62, "correction_included_in_hse06_ev": 0.04, "bonds_of_the_added_Ge": "O at 1.72, O at 1.73, O at 1.78, O at 1.79 Å", "atoms_with_most_spin": [{"atom": "Ti74", "spin": 0.84, "from_the_added_atom_angstrom": 4.1, "bonds": "O at 1.95, O at 2.04, O at 2.05, O at 2.06, O at 2.10, O at 2.21 Å"}], "other_minima": [{"uncorrected_energy_over_this_in_hse06_ev": 0.16, "unpaired_electrons": 1}], "unpaired_electrons_tried_in_either_method": [1], "starts": {"HSE06": 3, "r²SCAN": 11}, "largest_force_ev_per_angstrom": 0.016, "relaxed_positions_of_atoms_that_moved_over_0.15_angstrom": {"O5": [5.78, 9.89, 1.94], "O6": [5.23, 2.11, 8.18], "O13": [4.67, 0.92, 5.96], "O17": [3.32, 9.16, 0.49], "O26": [4.2, 0.97, 3.41], "O46": [5.96, 8.09, 10.97], "O47": [2.39, 3.32, 5.41], "O50": [5.21, 10.5, 10.03], "O62": [4.51, 5.97, 11.26], "Ti75": [6.78, 3.42, 3.06], "Ti82": [3.43, 1.68, 4.88], "Ti98": [5.07, 0.33, 7.61], "Ge108": [4.92, 8.64, 1.11]}}, {"charge": "−2", "unpaired_electrons": 2, "carriers": "some trapped elsewhere in the film", "lowest_of_the_charges_tried_at_fermi_levels": "above 3.76 eV", "formation_energy_in_r2scan_ev": 10.7, "correction_included_in_hse06_ev": 0.18, "bonds_of_the_added_Ge": "O at 1.74, O at 1.75, O at 1.82, O at 1.91, O at 2.03 Å", "atoms_with_most_spin": [{"atom": "Ti107", "spin": 0.86, "from_the_added_atom_angstrom": 6.0, "bonds": "O at 1.98, O at 2.03, O at 2.05, O at 2.11, O at 2.11, O at 2.15 Å"}, {"atom": "Ti74", "spin": 0.84, "from_the_added_atom_angstrom": 4.3, "bonds": "O at 1.95, O at 2.03, O at 2.05, O at 2.08, O at 2.13, O at 2.19 Å"}], "other_minima": [{"uncorrected_energy_over_this_in_hse06_ev": 1.04, "unpaired_electrons": 0, "carriers": "on or beside the defect"}], "unpaired_electrons_tried_in_either_method": [0, 2], "starts": {"HSE06": 2, "r²SCAN": 19}, "largest_force_ev_per_angstrom": 0.026, "relaxed_positions_of_atoms_that_moved_over_0.15_angstrom": {"O46": [6.02, 8.0, 11.01]}}]}